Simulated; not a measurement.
{"title": "Dissociative adsorption, on bare Co(0001): SiMe₃(NMe₂) dissociates at its bond to NMe₂", "sort": "dissociative adsorption", "process": "Steps of this sort occur in an inhibitor's adsorption for area-selective deposition. These molecules and this surface are one of many combinations that were calculated for comparison, and need not be a working process.", "equation": "SiMe₃(NMe₂) → SiMe₃* + NMe₂*", "notation": "A star marks what is bound to the surface. Me is methyl and NMe₂ is dimethylamido.", "surface": "bare Co(0001)", "molecules": ["SiMe₃(NMe₂), (dimethylamino)trimethylsilane (DMATMS)"], "series": [{"series": "on several surfaces: SiMe₃(NMe₂) dissociates at its bond to NMe₂", "what_changes": "the surface", "here": "bare Co(0001)"}, {"series": "on bare Co(0001): SiMe₃L dissociates at its bond to L", "what_changes": "the ligand L", "here": "NMe₂"}], "method": {"slab": "The slab was cut from the bulk crystal, with 4 atomic layers. The lowest 2 are held at the bulk's places. The cell has r²SCAN+rVV10's own lattice constants. For this record DFT relaxed all but the 32 held atoms of the slab's 64 (Co₆₄), in a periodic cell of 9.85 by 9.85 Å at 120° (0.84 nm²) that is 25 Å high.", "dft": "Plane-wave PAW DFT in our DFT code, with a cutoff of 510 eV (around which the plane waves fade out), a 3×3 mesh of k-points shifted from Γ by 0.5 and 0.5 of a step, Gaussian smearing of 0.2 eV and a dipole correction. Each gas is one molecule in a box, at the same cutoff. Structures were converged on r²SCAN+rVV10's own forces, to 0.03 eV/Å unless a doubt says otherwise, by our optimiser, in which a learned potential only chooses the next point. Each energy is then a single point with a search for lower electronic states, magnetic ones included. That search keeps the metal's magnetic order.", "search": "Paths were searched with the potential PET-OMat (PET-OMat-S 1.0, learned from PBE with spin), with D3(BJ) added. From 3 choices of reacting atoms it relaxed 336 poses with the bonds half made, tried to climb from 56 of them to saddles, and drove the bonds from 30 other starts, and found 26 paths, repeats included. The choices were of these sorts: over one Co atom; with the molecule's Si brought to a Co atom bonded to nine Co, and its N to a Co atom bonded to nine Co; with only the ligand brought to a Co atom bonded to nine Co. A second learned potential made 157 further searches for saddles and relaxed 200 poses of the adsorbed gas. 4 of the lowest paths were then tried in DFT. A path, or another reaction altogether, may exist.", "warnings": "The optimiser's points go through the program's interface for dynamics, which can warn of a trajectory's energy whenever the search jumps to an unrelated structure. A real change of electronic state at a given structure shows against its single point, and is then listed as a doubt."}, "known_errors": ["This sort of step missed our check against measurements. Against 10 barriers from the gas to the dissociation of H₂, CH₄ and NH₃ on elemental metals, derived from experiments, r²SCAN+rVV10 was off by 0.34 eV on average (55% of their mean size), and too low in 9. Of 24 differences over 0.3 eV between those cases, r²SCAN+rVV10 had the right sign in 24, and was off by 0.26 eV (35%) on average. Most of the references are for a rigid face, where ours relaxes. That of H₂ on Ru is on the way in from the gas, where ours is a later saddle. No precursor was checked.", "In 97 random steps of this kind, searched with one potential, a second search with twice the tries found a path more than 0.1 eV lower, or one with no barrier, in 16, where barriers averaged 0.9 eV. Three slower ones hadn't ended, and neither search can find a mechanism that wasn't among its routes.", "On our structures, mostly of non-metals, VASP's single points repeated 133 of r²SCAN+rVV10's barriers to 0.008 eV on average (1% of their mean size), and 159 reaction energies to 0.012 eV (1%). A finer k-mesh moved such values by under 0.01 eV on average (under 1%), and by 0.17 eV at most.", "Energies are electronic ones, extrapolated to no smearing, with no zero-point, thermal or entropy terms and no spin–orbit coupling. They hold for this slab and coverage, and the slab's size wasn't varied for this case."], "reacting_bonds": {"where_the_product's_search_began": "over one Co atom", "bonds_to_break": ["Si65–N79"], "pairs_that_the_search_drew_together": ["Si65–Co52", "N79–Co52"]}, "outcome": "No path for this step was found, so the barrier is unknown. One search ended thus: “The search hadn't ended after 311 DFT calculations.” The product is the lowest that a separate search with the potential found, relaxed by DFT.", "values": [{"quantity": "barrier", "definition": "No path was found.", "eV": null}, {"quantity": "adsorption energy", "definition": "The energy of the adsorbed complex less that of the reactants apart. It's negative where the gas binds, before it reacts. Only places near the reacting sites were searched.", "eV": {"r²SCAN+rVV10": -1.08, "rev-vdW-DF2": -0.84, "RPBE": 0.66}}, {"quantity": "reaction energy", "definition": "The energy of the surface after the step less that of the reactants apart. It's negative where the step releases energy.", "eV": {"r²SCAN+rVV10": -1.18, "rev-vdW-DF2": -0.95, "RPBE": 1.0}}], "states": {"about": "All of these are r²SCAN+rVV10's, unless a key names another method. An atom's number is its place in the cell, and a bonded neighbour is any atom within about 1.3 times the sum of the covalent radii, which at a saddle can be a mere contact. Energies count from the surface before the step, with any arriving gas far away. Atoms' moments are Hirshfeld's. Where a molecule has no bound empty level, its LUMO is a state of its box. A d band's centre is taken from 10 eV below the Fermi level to 5 eV above. The dipole is the whole cell's, and is positive where its positive end is on top.", "in_order": [{"state": "the surface before the step", "is": "a minimum", "bonded_neighbours_Å": {"Co52": "9 Co at 2.39 to 2.46"}, "bader_charges_e": {"Co52": -0.02}, "moments_muB": {"cell": 114.57, "Co52": 1.8}, "work_function_eV": 5.11, "d_band_centres_from_the_fermi_level_eV": {"Co52": -1.72}, "cell's_moment_by_method_muB": {"r²SCAN+rVV10": 114.6, "rev-vdW-DF2": 106.6, "RPBE": 107.5}, "dipole_e_Å": 0.02}, {"state": "the arriving gas", "is": "a molecule of SiC₅H₁₅N", "lengths_Å": {"Si65–N79": 1.73}, "bonded_neighbours_Å": {"Si65": "N79 1.73, C70 1.87, C66 1.87, C74 1.88", "N79": "C80 1.45, C78 1.45, Si65 1.73"}, "bader_charges_e": {"Si65": 3.02, "N79": -1.51}, "homo_lumo_gap_eV": {"r²SCAN+rVV10": 4.76}}, {"state": "the adsorbed complex", "is": "a minimum off the path, the lowest that was found with the gas whole, which may lie at another site", "energy_eV": -1.08, "lengths_Å": {"Si65–N79": 1.81, "N79–Co49": 2.25, "H85–Co54": 2.34}, "bonded_neighbours_Å": {"Co49": "N79 2.25, 9 Co at 2.49 to 2.61", "Co54": "9 Co at 2.36 to 2.50", "Si65": "N79 1.81, C70 1.86, C74 1.86, C66 1.88", "N79": "C78 1.48, C80 1.48, Si65 1.81, Co49 2.25", "H85": "C80 1.10"}, "bader_charges_e": {"Co49": 0.16, "Co54": -0.02, "Si65": 2.98, "N79": -1.42, "H85": 0.0, "sum over the atoms from the gas": -0.01}, "moments_muB": {"cell": 114.69, "Co49": 1.82, "Co54": 1.8, "Si65": -0.01, "N79": 0.01, "H85": -0.01}, "work_function_eV": 3.57, "dipole_e_Å": 0.74, "other_bonds_since_the_reactants": "Co49–N79 formed"}, {"state": "the surface after the step", "is": "a minimum", "energy_eV": -1.18, "lengths_Å": {"Si65–N79": 4.99, "Si65–Co52": 4.27, "N79–Co52": 2.01}, "bonded_neighbours_Å": {"Co52": "N79 2.01, 9 Co at 2.43 to 2.54", "Si65": "C70 1.90, C66 1.90, C74 1.90, Co63 2.55, Co58 2.56, Co59 2.58", "N79": "C80 1.47, C78 1.47, Co53 2.01, Co52 2.01"}, "bader_charges_e": {"Co52": 0.19, "Si65": 2.06, "N79": -1.11, "sum over the atoms from the gas": -0.55}, "moments_muB": {"cell": 114.75, "Co52": 1.78, "Si65": -0.04, "N79": 0.08}, "work_function_eV": 3.95, "cell's_moment_by_method_muB": {"r²SCAN+rVV10": 114.7, "rev-vdW-DF2": 105.9, "RPBE": 107.0}, "dipole_e_Å": 0.56, "other_bonds_since_the_reactants": "Co53–N79, Co58–Si65, Co59–Si65 and Co63–Si65 formed"}]}, "structures": {"about": "Positions in Å of the reacting groups and the atoms that hold them, with the vacuum along +z. The slab is periodic in its plane, so two bonded atoms may be printed a cell apart. The minima and saddles are r²SCAN+rVV10's.", "the surface before the step": "Co52 -2.47 7.11 11.99; Co53 -1.24 9.25 11.99; Co58 0.00 11.38 11.99; Co59 -6.16 4.98 11.99; Co63 -3.70 4.98 11.99", "the surface after the step": "Co52 -2.48 7.14 12.14; Co53 -6.18 0.71 12.13; Co58 -4.93 2.84 12.04; Co59 -6.14 4.97 12.04; Co63 -3.69 4.98 12.04; Si65 -4.88 4.25 14.17; C66 -4.79 2.53 14.97; H67 -5.52 1.83 14.58; H68 -3.80 2.09 14.86; H69 -4.99 2.68 16.04; C70 -3.40 5.10 15.00; H71 -3.60 5.07 16.08; H72 -3.29 6.14 14.70; H73 -2.46 4.59 14.80; C74 -6.38 5.07 15.01; H75 -6.49 6.13 14.76; H76 -6.20 4.99 16.09; H77 -7.33 4.57 14.79; C78 -2.82 8.79 14.63; N79 -1.82 8.18 13.74; C80 -0.80 7.58 14.60; H81 -2.38 9.59 15.24; H82 -3.25 8.05 15.31; H83 -3.66 9.24 14.07; H84 0.01 7.10 14.02; H85 -1.23 6.80 15.24; H86 -0.33 8.33 15.24"}, "run_times": ["search for the step's paths with the learned potential PET-OMat and D3(BJ), 2 runs (86 atoms): 3,614 to 4,811 s each on 16 vCPUs (AMD EPYC).", "first guesses at the step's saddles with the learned potential PET-OMat and D3(BJ), 2 runs (86 atoms): 121 to 240 s each on 16 vCPUs (AMD EPYC, Intel Xeon).", "searches for saddles and their ends with a learned potential, and not DFT, 6 runs (86 atoms): 25 to 329 s each on one shared H100.", "turning groups about their bonds, with no energies, 2 runs: 2 to 3 s each on 4 vCPUs (AMD EPYC).", "relaxations with a learned potential, and not DFT, 3 runs (86 atoms): 25 to 49 s each on one shared H100.", "checks of the proposed structures with the learned potential PET-OMat and D3(BJ), 3 runs (86 atoms): 14 to 100 s each on 8 vCPUs (AMD EPYC, Intel Xeon).", "r²SCAN+rVV10 relaxation in our DFT code, with the learned potential PET-OMat choosing the steps, 10 runs (64 to 86 atoms): 420 to 1,627 s each on 16 vCPUs (AMD EPYC, Intel Xeon).", "r²SCAN+rVV10 single point in our DFT code, with a search for lower electronic states, 10 runs (64 to 86 atoms): 367 to 808 s each on 16 vCPUs (AMD EPYC, AMD EPYC 9755, Intel Xeon).", "r²SCAN+rVV10 relaxation of a molecule in our DFT code, with the learned potential PET-MAD choosing the steps (22 atoms): 36 s on 8 vCPUs (AMD EPYC).", "r²SCAN+rVV10 single point of a molecule in our DFT code, with a search for lower electronic states (22 atoms): 35 s on 8 vCPUs (AMD EPYC).", "r²SCAN+rVV10 search for saddles and their ends in our DFT code, with the learned potential PET-OMat choosing the steps, 2 runs (86 atoms): 54,096 to 54,158 s each on 16 vCPUs (AMD EPYC, Intel Xeon).", "search for the lowest product with the learned potential PET-OMat and D3(BJ) (86 atoms): 287 s on 16 vCPUs (AMD EPYC).", "rev-vdW-DF2 single point of a molecule in our DFT code, with a search for lower electronic states (22 atoms): 20 s on 8 vCPUs (AMD EPYC).", "RPBE single point of a molecule in our DFT code, with a search for lower electronic states (22 atoms): 12 s on 8 vCPUs (AMD EPYC).", "rev-vdW-DF2 single point in our DFT code, with a search for lower electronic states, 4 runs (64 to 86 atoms): 199 to 419 s each on 16 vCPUs (AMD EPYC, Intel Xeon).", "RPBE single point in our DFT code, with a search for lower electronic states, 4 runs (64 to 86 atoms): 200 to 272 s each on 16 vCPUs (AMD EPYC, Intel Xeon).", "r²SCAN+rVV10 force constants by finite differences in our DFT code, 4 runs (64 to 86 atoms): 663 to 3,523 s each on 16 vCPUs (AMD EPYC, Intel Xeon, Intel Xeon 6975P-C).", "r²SCAN+rVV10 force constants by finite differences in our DFT code (22 atoms): 260 s on 8 vCPUs (AMD EPYC)."]}